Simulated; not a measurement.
{"formula": "CsK3Cd2Sn2", "space_group": "Pm", "property": "relaxed structure and formation energy", "method": {"name": "r²SCAN", "program": "dft", "known_error": "On alloys and other crystals with few anions or none in our tests, it missed measured formation enthalpies by 0.05 eV per atom and volumes by 1.5% on average. Its competing phases and elements may have used any of our builds. Put on one zero, their energies agreed within 0.13 meV per atom in nine of ten, but about one magnetic run in fifty ended in another state."}, "notes": ["A learned potential took the relaxation's first steps, and DFT finished it. No distortion of lower symmetry was looked for, except any that an order of spins or orbitals brings, so the crystal may be unstable against one.", "The values with spin–orbit coupling rest on a further run, with no atom moved. All the others leave it out.", "The hull is built from a list of measured and predicted phases of these elements, in the same method. Most of those were relaxed by a learned potential and then loosely by DFT, which in a few left the potential's cell as it was.", "A label such as K1 counts that element's sites, in the structure's order.", "The formation energy is relative to bcc Cs, bcc K, hcp Cd and grey Sn.", "Our list of phases has no other structure of this formula, so none was compared."], "caution": "Some of these results are doubtful; see the notes after them.", "structure": {"cell": {"a": 6.906, "b": 6.578, "c": 7.342, "beta": 104.96}, "sites": [["Cs", "1a", 0, 0, 0], ["K", "1a", 0.347, 0, 0.6666], ["K", "1b", 0.0801, 0.5, 0.3652], ["K", "1b", 0.7288, 0.5, 0.6954], ["Cd", "2c", 0.5458, 0.2509, 0.1824], ["Sn", "1a", 0.7816, 0, 0.4554], ["Sn", "1b", 0.2961, 0.5, 0.9179]], "relaxed_in": "r²SCAN", "before_relaxation": {"source": "a calculated one from the Open Quantum Materials Database", "space_group": "Pm", "cell": {"a": 7.006, "b": 6.66, "c": 7.188, "beta": 104.77}, "sites": [["Cs", "1a", 0, 0, 0], ["K", "1a", 0.3477, 0, 0.6582], ["K", "1b", 0.0569, 0.5, 0.3661], ["K", "1b", 0.7064, 0.5, 0.7032], ["Cd", "2c", 0.5337, 0.2506, 0.1811], ["Sn", "1a", 0.7806, 0, 0.4548], ["Sn", "1b", 0.2724, 0.5, 0.9186]]}}, "values": {"formation_energy_eV_per_atom": -0.283, "energy_above_hull_meV_per_atom": 12, "cohesive_energy_eV_per_atom": 1.77, "band_gap_eV": 0.3, "gap_is_direct": false, "least_direct_gap_eV": 0.52, "density_g_per_cm3": 3.67, "volume_Å3_per_atom": 40.28, "magnetic_order": "none", "formation_energy_with_spin_orbit_eV_per_atom": -0.284, "band_gap_with_spin_orbit_eV": 0.3, "least_direct_gap_with_spin_orbit_eV": 0.53, "dimensions_of_bonding": 3, "is_polar": true, "nearest_neighbours_Å": {"Cd–Sn": 2.78, "K–Sn": 3.72, "Cs–K": 3.84, "K–K": 3.85}, "neighbours": {"Cs": "7 K at 3.84 to 4.86 Å, 4 Sn (1 at 3.89, 2 at 4.00 and 1 at 4.01 Å) and 4 Cd (2 at 4.02 and 2 at 4.07 Å)", "K1": "4 Sn (1 at 3.72, 1 at 3.81 and 2 at 3.83 Å), 3 Cs (1 at 3.84, 1 at 4.54 and 1 at 4.86 Å), 4 Cd (2 at 4.03 and 2 at 4.45 Å) and 4 K (2 at 4.12 and 2 at 4.19 Å)", "K2": "4 K (1 at 3.85, 2 at 4.12 and 1 at 4.51 Å), 4 Sn (1 at 3.94, 1 at 3.95 and 2 at 4.03 Å), 4 Cd (2 at 3.94 and 2 at 4.13 Å) and 2 Cs at 4.19 Å", "K3": "4 Sn (1 at 3.76, 2 at 3.79 and 1 at 3.84 Å), 4 K (1 at 3.85, 2 at 4.19 and 1 at 4.51 Å), 4 Cd (2 at 4.00 and 2 at 4.40 Å) and 2 Cs at 4.14 Å", "Cd": "2 Sn at 2.78 Å (177° apart), 2 Cd at 3.28 and 3.30 Å, 4 K at 3.94 to 4.13 Å and 2 Cs at 4.02 and 4.07 Å", "Sn1 and Sn2": "2 Cd at 2.78 Å (72 to 73° apart), 6 K at 3.72 to 4.03 Å and 2 Cs at 3.89 to 4.01 Å"}, "lowest_mixture_of_other_formulas": [{"formula": "K2CdSn", "space_group": "Cmcm", "share_of_atoms": 0.75, "formation_energy_eV_per_atom": -0.293, "structure_is_from": "the Materials Project"}, {"formula": "Cs2CdSn", "space_group": "Cmcm", "share_of_atoms": 0.25, "formation_energy_eV_per_atom": -0.301, "structure_is_by_analogy": true}], "energy_above_that_mixture_meV_per_atom": 12}, "notes_on_the_results": {"notes": ["With a gap as narrow as this crystal's, r²SCAN can put the wrong valley lowest, as it does in Ge.", "No moments survive from a start with parallel spins.", "The band gap is indirect, from the zone-boundary point k = (0.5, 0, −0.5) to Γ. The least direct gap lies at Γ. Here k is in the reciprocal axes of the conventional cell.", "In r²SCAN, a gap as narrow as this crystal's is often half the real one, or less."]}, "run_times": {"relaxation_and_ground_state": ["The learned potential PET-MAD, first guess at the structure, which DFT may not use (8 atoms): 14 s on 4 vCPUs (AMD EPYC).", "r²SCAN single point, 5 runs (8 atoms): from 12 s (36 k-points, light settings) to 56 s (192 k-points) on 4 vCPUs (Intel Xeon), summing to 2.5 min.", "r²SCAN relaxation, 2 runs (8 atoms): 18 s (120 k-points, 2 steps) and 28 s (64 k-points, 6 steps) on 16 vCPUs (Intel Xeon).", "r²SCAN single point with band energies (8 atoms, 72 k-points, bands at 107 k-points): 26 s on 16 vCPUs (Intel Xeon).", "r²SCAN single point with band energies (8 atoms, 72 k-points, bands at 21 k-points): 36 s on 4 vCPUs (Intel Xeon).", "r²SCAN+SOC single point with band energies (8 atoms, 36 k-points, bands at 15 k-points): 17 s on 16 vCPUs (Intel Xeon).", "Together these used 37 vCPU-minutes."]}}